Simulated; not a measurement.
{"material": "amorphous SiTiO₄ on 3C-SiC", "family": "amorphous insulators on silicon, germanium and other cubic channels", "design": {"channel": "3C-SiC", "host": "Si", "guest": "Ti", "share": 0.5, "nitrogen": 0}, "what": "one cell of amorphous SiTiO₄", "formula": "Ti18O72Si18", "method": "Quenched from the melt with the learned potential PET-MAD, which also gave the vibrations, and relaxed with its cell in r²SCAN (our DFT code). The gap with vibrations is from one snapshot, so its difference from the gap at rest is noisy. A gap is at Γ. It passes over one filled level for every 20 anions, and up to as many empty ones that are spread over fewer than ten atoms. The optical permittivity is from r²SCAN in VASP.", "check_against_measurements": {"summary": "This method failed its check, against internal photoemission from one group on 12 channels and photoemission from seven groups on silicon. Between channels, a change in the insulator's conduction edge over the channel's valence edge was 0.68 eV off (root mean square), where 0.5 was allowed and predicting no change gives 0.70. A change of insulator was 0.69 eV off for electrons, against 0.64, and 0.87 for holes, against 0.92. Without silica, both were about twice as far off as predicting no change. Against internal photoemission, the conduction edges of insulators other than silica lay 0.5 eV too low on silicon, on average, and 0.5 eV too high on germanium. Barriers for holes were 0.7 eV too high on average, and Al₂O₃'s and HfO₂'s on silicon 0.9 to 2.3 eV too high. Nine of the alloy channels weren't compared, SiGe among them. The channel's gap, which the barrier for electrons subtracts, is unchecked, as are the density, the permittivity and the bonds.", "properties": {}}, "caveats": ["By our own rule, a cell is partly crystallised if its cations' strongest Bragg peak is over half a perfect crystal's. Glassy ones have 0.15 to 0.4 of it, and some lie between.", "The hybrid's gaps of these glasses can miss those of real films by about 2 eV either way. Silica's is 9.9 eV against a measured 8.9 (Afanas'ev and Stesmans, 2000)."], "quench_ps": 13.8, "partly_crystallised": false, "density_g_cm3": 2.479, "optical_permittivity_zz": 2.918, "gap_ev": {"r2scan": 3.871, "hse06": 5.106, "dielectric_dependent_pbe0": 6.811, "dielectric_dependent_pbe0_with_vibrations": 6.467}, "cations": {"Si": {"anions_around": 4.0, "median_bond_angstrom": 1.625}, "Ti": {"anions_around": 4.667, "median_bond_angstrom": 1.842}}, "largest_force_left_ev_angstrom": 0.03, "structure_from_learned_potential": {"lattice_angstrom": [[11.846, 0.0, 0.0], [0.0, 11.846, 0.0], [0.0, 0.0, 11.846]], "sites_fractional": [["O", 0.8523, 0.8368, 0.8621], ["O", 0.6842, 0.402, 0.9869], ["O", 0.6611, 0.2212, 0.7357], ["O", 0.9799, 0.0288, 0.8512], ["O", 0.5597, 0.8378, 0.413], ["O", 0.5243, 0.6283, 0.3909], ["Ti", 0.5791, 0.9776, 0.4621], ["Ti", 0.9048, 0.7079, 0.9475], ["Ti", 0.7349, 0.0611, 0.6432], ["O", 0.2789, 0.5632, 0.9999], ["Ti", 0.6469, 0.9022, 0.8908], ["O", 0.4553, 0.0888, 0.1216], ["O", 0.0515, 0.839, 0.2282], ["Ti", 0.8778, 0.227, 0.518], ["Ti", 0.1132, 0.2782, 0.1448], ["O", 0.6205, 0.2406, 0.136], ["Si", 0.42, 0.0106, 0.017], ["O", 0.3709, 0.1582, 0.3368], ["O", 0.8514, 0.7738, 0.088], ["O", 0.5941, 0.0162, 0.6225], ["Si", 0.2604, 0.4926, 0.446], ["Si", 0.3378, 0.8364, 0.164], ["Si", 0.8496, 0.9843, 0.3975], ["O", 0.0532, 0.3975, 0.2216], ["O", 0.2965, 0.3485, 0.8913], ["O", 0.1438, 0.1558, 0.2309], ["Si", 0.2323, 0.7327, 0.507], ["O", 0.2291, 0.8006, 0.8515], ["O", 0.4768, 0.3968, 0.0557], ["O", 0.0468, 0.74, 0.0136], ["Si", 0.0936, 0.5167, 0.2765], ["O", 0.0417, 0.2225, 0.0219], ["O", 0.8259, 0.2139, 0.8972], ["O", 0.4718, 0.2264, 0.5368], ["Ti", 0.5284, 0.168, 0.2404], ["O", 0.9799, 0.6221, 0.8348], ["Si", 0.0966, 0.7415, 0.1395], ["O", 0.8859, 0.0305, 0.0637], ["O", 0.4134, 0.1367, 0.7548], ["Si", 0.4643, 0.7496, 0.3726], ["O", 0.2483, 0.339, 0.1179], ["O", 0.1406, 0.9822, 0.387], ["O", 0.8585, 0.2077, 0.6785], ["Ti", 0.1821, 0.2701, 0.5875], ["Ti", 0.8079, 0.9114, 0.1241], ["Si", 0.1987, 0.3469, 0.7986], ["Si", 0.9295, 0.921, 0.7808], ["O", 0.3072, 0.0622, 0.9549], ["O", 0.221, 0.7941, 0.626], ["O", 0.0137, 0.5116, 0.6406], ["Ti", 0.278, 0.0991, 0.8094], ["O", 0.1735, 0.3876, 0.4742], ["Si", 0.727, 0.4897, 0.8903], ["Ti", 0.0084, 0.4359, 0.509], ["O", 0.8541, 0.9653, 0.6765], ["O", 0.0707, 0.6184, 0.1921], ["O", 0.6205, 0.5484, 0.8269], ["O", 0.0323, 0.2733, 0.5667], ["O", 0.9455, 0.8888, 0.4214], ["O", 0.5613, 0.2919, 0.3387], ["O", 0.2246, 0.5981, 0.5247], ["O", 0.0391, 0.8524, 0.7359], ["Ti", 0.5159, 0.5443, 0.5177], ["Si", 0.547, 0.6529, 0.7785], ["O", 0.5131, 0.9983, 0.9124], ["O", 0.173, 0.2129, 0.7648], ["O", 0.2286, 0.5174, 0.3141], ["O", 0.2908, 0.9513, 0.2223], ["O", 0.4022, 0.8789, 0.0517], ["O", 0.0824, 0.4123, 0.8281], ["O", 0.55, 0.2292, 0.9282], ["Si", 0.3877, 0.1397, 0.4756], ["Ti", 0.5565, 0.1318, 0.8147], ["O", 0.2582, 0.1567, 0.5195], ["O", 0.6778, 0.9073, 0.0373], ["O", 0.5898, 0.0655, 0.3312], ["O", 0.4261, 0.7699, 0.2436], ["O", 0.189, 0.5878, 0.771], ["O", 0.7453, 0.9767, 0.4878], ["O", 0.8019, 0.9569, 0.2726], ["Ti", 0.2767, 0.6559, 0.8739], ["O", 0.0211, 0.5327, 0.3923], ["O", 0.8728, 0.3702, 0.4692], ["Si", 0.1752, 0.8552, 0.7383], ["O", 0.6928, 0.025, 0.8094], ["Ti", 0.5999, 0.2905, 0.4806], ["O", 0.4252, 0.0103, 0.4847], ["O", 0.72, 0.194, 0.5178], ["O", 0.354, 0.7604, 0.4523], ["O", 0.4207, 0.6469, 0.8309], ["O", 0.8009, 0.5881, 0.9478], ["Ti", 0.331, 0.4217, 0.0219], ["Si", 0.0664, 0.8687, 0.3625], ["Ti", 0.9357, 0.1266, 0.9598], ["Si", 0.0596, 0.5377, 0.7685], ["O", 0.7872, 0.4061, 0.7944], ["Si", 0.5864, 0.3176, 0.0295], ["O", 0.6196, 0.4362, 0.5277], ["O", 0.1322, 0.7649, 0.4206], ["O", 0.9061, 0.1094, 0.4209], ["O", 0.2329, 0.758, 0.131], ["O", 0.247, 0.3804, 0.6745], ["O", 0.2226, 0.9837, 0.733], ["Si", 0.7856, 0.2697, 0.7793], ["O", 0.602, 0.7739, 0.8166], ["Ti", 0.2372, 0.0647, 0.304], ["O", 0.3884, 0.4631, 0.478], ["O", 0.5307, 0.6336, 0.6426]]}, "structure_after_r2scan": {"lattice_angstrom": [[12.111, 0.019, -0.316], [0.019, 11.791, -0.303], [-0.316, -0.303, 11.83]], "sites_fractional": [["O", 0.8693, 0.8247, 0.8519], ["O", 0.68, 0.4104, 0.9971], ["O", 0.6758, 0.2007, 0.7392], ["O", 0.9872, 0.0198, 0.862], ["O", 0.558, 0.8326, 0.4124], ["O", 0.5011, 0.6246, 0.3923], ["Ti", 0.5837, 0.9774, 0.4496], ["Ti", 0.9042, 0.7033, 0.9418], ["Ti", 0.7333, 0.0561, 0.6436], ["O", 0.2732, 0.5584, 0.001], ["Ti", 0.6221, 0.8989, 0.8958], ["O", 0.4546, 0.0963, 0.1195], ["O", 0.0522, 0.8437, 0.2297], ["Ti", 0.8803, 0.228, 0.5287], ["Ti", 0.1275, 0.2768, 0.1472], ["O", 0.6156, 0.2515, 0.141], ["Si", 0.4099, 0.0152, 0.016], ["O", 0.3879, 0.1725, 0.3305], ["O", 0.8563, 0.7785, 0.0821], ["O", 0.598, 0.0099, 0.6128], ["Si", 0.2594, 0.4889, 0.4404], ["Si", 0.3307, 0.8467, 0.1669], ["Si", 0.8506, 0.9817, 0.4002], ["O", 0.0545, 0.3997, 0.2029], ["O", 0.2921, 0.3346, 0.888], ["O", 0.1532, 0.1701, 0.2522], ["Si", 0.2368, 0.7368, 0.5066], ["O", 0.2273, 0.8044, 0.8577], ["O", 0.4746, 0.4007, 0.0494], ["O", 0.0455, 0.7356, 0.0117], ["Si", 0.0911, 0.5185, 0.27], ["O", 0.056, 0.2091, 0.0257], ["O", 0.8345, 0.2107, 0.9045], ["O", 0.487, 0.2355, 0.5437], ["Ti", 0.531, 0.1731, 0.2418], ["O", 0.972, 0.6061, 0.8333], ["Si", 0.0953, 0.7442, 0.14], ["O", 0.8849, 0.032, 0.0688], ["O", 0.4178, 0.1314, 0.7507], ["Si", 0.4542, 0.7512, 0.3737], ["O", 0.2583, 0.3362, 0.1182], ["O", 0.1411, 0.9884, 0.3922], ["O", 0.8735, 0.224, 0.6882], ["Ti", 0.187, 0.27, 0.5726], ["Ti", 0.8081, 0.9132, 0.1215], ["Si", 0.1987, 0.3424, 0.7881], ["Si", 0.9369, 0.9142, 0.7806], ["O", 0.3028, 0.0731, 0.9518], ["O", 0.2286, 0.7906, 0.632], ["O", 0.0177, 0.511, 0.6316], ["Ti", 0.2838, 0.106, 0.8041], ["O", 0.1712, 0.3883, 0.4665], ["Si", 0.7155, 0.4898, 0.8959], ["Ti", 0.0086, 0.4327, 0.498], ["O", 0.8536, 0.9689, 0.6863], ["O", 0.0713, 0.6237, 0.1929], ["O", 0.6049, 0.5382, 0.8294], ["O", 0.0395, 0.2718, 0.5545], ["O", 0.9502, 0.8912, 0.4227], ["O", 0.5764, 0.2941, 0.3493], ["O", 0.2371, 0.6012, 0.5187], ["O", 0.0443, 0.8529, 0.7266], ["Ti", 0.5035, 0.5396, 0.5163], ["Si", 0.5291, 0.6415, 0.7847], ["O", 0.4994, 0.9978, 0.9139], ["O", 0.1769, 0.2091, 0.7405], ["O", 0.2237, 0.514, 0.3098], ["O", 0.29, 0.963, 0.2312], ["O", 0.3884, 0.8867, 0.0544], ["O", 0.0853, 0.4069, 0.8169], ["O", 0.559, 0.2314, 0.9254], ["Si", 0.4056, 0.1535, 0.4672], ["Ti", 0.5593, 0.1259, 0.8147], ["O", 0.2727, 0.1631, 0.4956], ["O", 0.6743, 0.9068, 0.0378], ["O", 0.5937, 0.063, 0.3225], ["O", 0.4176, 0.7755, 0.2437], ["O", 0.1808, 0.5905, 0.7749], ["O", 0.7484, 0.9737, 0.4853], ["O", 0.8017, 0.9531, 0.2727], ["Ti", 0.2705, 0.6574, 0.8826], ["O", 0.0195, 0.5275, 0.383], ["O", 0.8712, 0.3671, 0.4722], ["Si", 0.178, 0.8548, 0.7406], ["O", 0.6771, 0.0087, 0.8139], ["Ti", 0.6134, 0.2966, 0.492], ["O", 0.4357, 0.021, 0.4703], ["O", 0.7259, 0.1922, 0.5291], ["O", 0.35, 0.7748, 0.4522], ["O", 0.4096, 0.6391, 0.8408], ["O", 0.7915, 0.5939, 0.9439], ["Ti", 0.3288, 0.4184, 0.0206], ["Si", 0.068, 0.8735, 0.3662], ["Ti", 0.9406, 0.1201, 0.9684], ["Si", 0.0577, 0.5328, 0.7653], ["O", 0.775, 0.401, 0.8051], ["Si", 0.586, 0.3245, 0.0331], ["O", 0.6186, 0.4468, 0.5366], ["O", 0.1329, 0.7693, 0.4236], ["O", 0.9032, 0.1083, 0.4279], ["O", 0.2275, 0.7655, 0.1308], ["O", 0.2472, 0.3817, 0.6702], ["O", 0.2249, 0.9835, 0.7356], ["Si", 0.7926, 0.2657, 0.7878], ["O", 0.5862, 0.7636, 0.8217], ["Ti", 0.2397, 0.0738, 0.3242], ["O", 0.3833, 0.448, 0.4713], ["O", 0.5038, 0.6253, 0.648]]}, "run_times": ["r²SCAN and HSE06 on the channel's crystal in our DFT code (8 atoms): 9 s on 16 vCPUs (AMD EPYC).", "melt, quench and vibrations of the glass with PET-MAD, 6 runs (108 atoms): 1,523 to 1,794 s each on 4 vCPUs (AMD EPYC).", "r²SCAN relaxation of the glass in our DFT code, 6 runs (108 atoms): 120 to 545 s each on 16 vCPUs (AMD EPYC, Intel Xeon).", "levels of the glass in our DFT code, once with HSE06 and twice with dielectric-dependent PBE0, 6 runs (108 atoms): 301 to 599 s each on 16 vCPUs (AMD EPYC, Intel Xeon).", "melt and quench of the insulator on the channel with PET-MAD, 10 runs (240 atoms): 1,081 to 1,509 s each on 16 vCPUs (AMD EPYC).", "r²SCAN relaxation of the stack in our DFT code, 10 runs (240 atoms): 93 to 221 s each on 16 vCPUs (AMD EPYC, Intel Xeon)."]}